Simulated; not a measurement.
{"formula": "Rb2BeSe2", "space_group": "Ibam", "property": "spin–orbit splittings at the band edges", "method": {"name": "r²SCAN with spin–orbit coupling", "program": "dft", "known_error": "In our tests on 11 semiconductors with no atom heavier than tellurium, r²SCAN's split-off energies were typically 5% under the measured ones (in Carrier and Wei, arXiv:cond-mat/0403409), while its gaps are usually too narrow, and its spin splittings have had only one test against measurement (Sakano et al., arXiv:1205.3005)."}, "notes": ["The bands, and so the gap, were made self-consistent with spin–orbit coupling, with no atom moved.", "The crystal has an inversion, which with time reversal keeps every level twofold, so no band's spins are split.", "Coordinates of k are in the reciprocal axes of the conventional cell.", "The remaining notes are on the crystal's structure and ground state.", "The gap in r²SCAN+rVV10 is typically 20 to 30% too narrow, by our tests."], "caution": "The crystal's structure or ground state is in some doubt; see the notes after the results.", "structure": {"cell": {"a": 6.996, "b": 13.397, "c": 6.151}, "sites": [["Rb", "8j", 0.1671, 0.3536, 0], ["Be", "4a", 0, 0, 0.25], ["Se", "8j", 0.1672, 0.0933, 0]], "relaxed_in": "r²SCAN+rVV10", "starting_structure": "a calculated one, made by putting other elements into a structure from the Materials Project or the Crystallography Open Database and relaxing it with the learned potential PET-OMat"}, "values": {"r²SCAN_gap_without_the_coupling_eV": 3.1, "r²SCAN_gap_with_the_coupling_eV": 3.09, "valence_top_at": "zone-boundary point k = (0, 1, 0)", "conduction_bottom_at": "Γ", "valence_spin_splitting_meV": 0, "valence_spin_splitting_coefficient_α_eV_Å": 0, "conduction_spin_splitting_meV": 0, "conduction_spin_splitting_coefficient_α_eV_Å": 0}, "ground_state": {"method": "r²SCAN+rVV10", "program": "dft", "energy_above_hull_meV_per_atom": 0, "magnetic_order": "none"}, "notes_on_the_results": {"notes": ["Without the coupling, neither edge is a threefold level that lies clear of the other bands, so no split-off energy is given.", "The remaining notes are on the crystal's structure and ground state.", "Learned potentials relaxed some other structures of this formula and put them higher, and DFT didn't calculate them, so one may still be lower."]}, "run_times": {"this_property": ["r²SCAN single point, 2 runs (10 atoms): 12 s (32 k-points) and 13 s (128 k-points) on 4 vCPUs (Intel Xeon).", "r²SCAN single point with band energies, 2 runs (10 atoms, 32 k-points): 8 s (bands at 8 k-points) and 14 s (bands at 60 k-points) on 4 vCPUs (Intel Xeon).", "r²SCAN+SOC single point with band energies (10 atoms, 32 k-points, with a search for the band edges over many further k-points): 8 s on 16 vCPUs (AMD EPYC).", "Together these used 5.3 vCPU-minutes."]}}